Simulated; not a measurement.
{"formula": "Ru4AlGe3", "space_group": "P4/mmm", "property": "relaxed structure and formation energy", "method": {"name": "r²SCAN", "program": "dft", "known_error": "On alloys and other crystals with few anions or none in our tests, it missed measured formation enthalpies by 0.05 eV per atom and volumes by 1.5% on average. Its competing phases and elements may have used one too. Put on one zero, their energies agreed within 0.13 meV per atom in nine of ten, but about one magnetic run in fifty ended in another state."}, "notes": ["A learned potential took the relaxation's first steps, and DFT finished it. No distortion of lower symmetry was looked for, except any that an order of spins or orbitals brings, so the crystal may be unstable against one.", "The hull is built from a list of measured and predicted phases of these elements, in the same method. Most of those were relaxed by a learned potential and then loosely by DFT, which in a few left the potential's cell as it was.", "In our tests the cohesive energies of 22 transition metals missed by 0.4 eV per atom on average, and a compound carries its elements' errors in proportion.", "The states at the Fermi level are averaged over about 0.1 eV.", "A label such as Ru1 counts that element's sites, in the structure's order.", "The formation energy is relative to hcp Ru, fcc Al and diamond Ge.", "Our list of phases has no other structure of this formula, so none was compared."], "values": {"formation_energy_eV_per_atom": -0.374, "energy_above_hull_meV_per_atom": 20, "cohesive_energy_eV_per_atom": 5.43, "band_gap_eV": 0.0, "states_at_fermi_level_per_eV_per_atom": 0.2, "unenhanced_sommerfeld_coefficient_mJ_per_K2_per_mol_of_atoms": 0.47, "density_g_per_cm3": 9.99, "volume_Å3_per_atom": 13.49, "magnetic_order": "none", "dimensions_of_bonding": 3, "is_polar": false, "nearest_neighbours_Å": {"Ru–Ge": 2.54, "Ru–Al": 2.62}, "neighbours": {"Ru1": "4 Ge at 2.54 Å, 4 Al at 2.62 Å and 6 Ru (1 at 2.96, 4 at 3.00 and 1 at 3.06 Å)", "Ru2": "8 Ge (4 at 2.60 and 4 at 2.64 Å) and 6 Ru (1 at 2.96, 1 at 2.99 and 4 at 3.00 Å)", "Al": "8 Ru at 2.62 Å, 2 Ge at 2.93 Å and 4 Al at 3.00 Å", "Ge1": "8 Ru at 2.60 Å and 6 Ge (4 at 3.00 and 2 at 3.06 Å)", "Ge2": "8 Ru (4 at 2.54 and 4 at 2.64 Å), 1 Al at 2.93 Å and 5 Ge (4 at 3.00 and 1 at 3.06 Å)"}, "lowest_mixture_of_other_formulas": [{"formula": "Ru2Ge3", "space_group": "Pbcn", "share_of_atoms": 0.521, "formation_energy_eV_per_atom": -0.326, "structure_is_from": "the Materials Project"}, {"formula": "Ru3Al2Ge", "space_group": "Cmmm", "share_of_atoms": 0.375, "formation_energy_eV_per_atom": -0.599, "structure_is_from": "Alexandria"}, {"formula": "Ru", "share_of_atoms": 0.104}], "energy_above_that_mixture_meV_per_atom": 20}, "structure": {"cell": {"a": 3.001, "c": 11.982}, "sites": [["Ru", "2g", 0, 0, 0.1278], ["Ru", "2g", 0, 0, 0.3752], ["Al", "1c", 0.5, 0.5, 0], ["Ge", "1d", 0.5, 0.5, 0.5], ["Ge", "2h", 0.5, 0.5, 0.2447]], "relaxed_in": "r²SCAN", "before_relaxation": {"source": "a calculated one from the Alexandria database", "space_group": "P4/mmm", "cell": {"a": 3.028, "c": 12.091}, "sites": [["Ru", "2g", 0, 0, 0.1275], ["Ru", "2g", 0, 0, 0.3752], ["Al", "1c", 0.5, 0.5, 0], ["Ge", "1d", 0.5, 0.5, 0.5], ["Ge", "2h", 0.5, 0.5, 0.2447]]}}, "notes_on_the_results": {"notes": ["The relaxed crystal is itself among the listed phases, one from Alexandria.", "No lower state came from starting with parallel spins."]}, "run_times": {"relaxation_and_ground_state": ["The learned potential PET-MAD, first guess at the structure, which DFT may not use (8 atoms): 14 s on 4 vCPUs (AMD EPYC).", "r²SCAN single point, 5 runs (8 atoms): from 4 s (288 k-points, light settings) to 12 s (288 k-points, spin-polarised, light settings) on 4 vCPUs, summing to 36 s.", "r²SCAN relaxation (8 atoms, 324 k-points, 5 steps): 7 s on 4 vCPUs (AMD EPYC).", "r²SCAN relaxation (8 atoms, 864 k-points, 4 steps): 16 s on 16 vCPUs (Intel Xeon).", "r²SCAN single point with band energies (8 atoms, 392 k-points, bands at 207 k-points): 27 s on 4 vCPUs (Intel Xeon Platinum 8488C).", "Together these used 9.9 vCPU-minutes."]}}